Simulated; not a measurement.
{"what": "The passage of one V atom through monolayer 1T-HfS₂ with one S vacancy in the upper face.", "series": ["Metals through monolayer 1T-HfS₂ with one S vacancy in the upper face (the metal changes)", "V through openings in monolayer 1T-HfS₂ (the opening changes)", "V through sheets with one chalcogen vacancy in the upper face (the sheet changes)"], "method": "Plane-wave PAW DFT in our DFT code, with a smooth cutoff about 390 eV, Gaussian smearing of 0.01 eV, a dipole correction and a search for lower electronic states at each minimum and top. Structures, and every value that names no other method, are from r²SCAN+rVV10 on Γ alone, at its own lattice constant. The values of HSE06+rVV10, rev-vdW-DF2, RPBE are single points at those structures, and not their own minima or saddles. HSE06's rVV10 has our DFT code's own fitted damping. RPBE has no dispersion. Each value under energies includes the change that r²SCAN+rVV10 gave on a Γ-centred 3×3 k-mesh. The periodic cell is neutral, with one guest, and the sheet free-standing, with no substrate, metal film or field. Energies are static, with no zero-point or thermal terms, and with collinear spin and no spin–orbit coupling.", "search": "The learned potential PET-MAD-S 1.6 proposed the structures: it dropped the atom on up to ten spots of each face (or of one, where they're alike) and put it at 16 random places in the sheet, all within 2.7 Å of the defect's middle, and relaxed 15 ways through, of which 3 had their minima relaxed in DFT. The minima and tops given here were then relaxed in r²SCAN+rVV10, with every atom free and the cell fixed, the tops by a climbing elastic band. The atom was also dropped into the widest channel in r²SCAN+rVV10 itself. The path is the lowest over all those hops, which may be joined through copies by symmetry. Hops that looked far lower than the highest weren't climbed. No path was tried on which the atom stays behind in place of one of the sheet's, so a lower route may exist.", "lab_check": "The barriers are unchecked, as we found no measured one for a metal's passage through a known opening. Against related measurements, mostly on supported sheets or bulk crystals, r²SCAN+rVV10 missed two of our marks. Taking a top under the free atom's energy plus 0.3 eV as passable, it gave 4 of 5 reported outcomes (3 of them inferred with DFT's help), but not the only one that was blocked, Au at bilayer silica. For K on graphene it gave a binding 46% (0.46 eV) stronger, and a height just over 7% lower, than those on graphite, against marks of 25% and 7%. It met our marks on 6 bond lengths in graphene's holes (1.2% off on average; 4 are EXAFS fits of N-doped carbon powders) and on adatoms' sites and magnetism (5 of 6 right, but not Co's site).", "known_errors": "The search can miss a lower path or minimum. A second one, with other random starts and twice the effort, moved 5 of 58 random cases' barriers by over 0.1 eV: one down by 0.4 eV (53%), and four up by 8 to 14%. Another learned potential led DFT to a barrier over 0.1 eV lower in 2 of 27 (by 4 to 5%), and to such a deeper minimum in 1 of 28 (by 7% of its binding). Cells about twice as large moved 10 barriers by 0.05 eV on average (1.5% of their mean, but 45% of the smallest), and their binding energies by up to 7%, though the cases that depend most on the k-mesh weren't among them. In 4 cases VASP, on the same structures, differed by up to 0.02 eV in the barrier (at most 8%) and up to 0.13 eV in the binding energy (29% of that one).", "definitions": "A minimum counts if the guest has pulled none of the sheet's atoms from its place and lies within 3.5 Å of the defect's axis, or else only where no other was found. A landing is the lowest such one that an atom dropped from that side relaxed into, which can lie within the sheet, or at which the proposed paths stopped at over 1.9 Å from the middle on that side, if the way from there has the same top. A barrier is the path's top over that landing, so it leaves out the energy to get away again afterwards. The binding energy is the free atom's and the empty sheet's, less that of the deepest minimum that counts, which needn't lie on the path. A height is over the sheet's middle plane, as that lies about the atom. The solid metal is bcc V.", "empty_sheet": {"cell": "Hf16S31", "unstrained_lattice_constant_A": 3.633, "faces_are_alike": false, "widest_straight_channel_radius_to_the_nuclei_A": 2.03, "cell_moment_muB": {"r²SCAN+rVV10": 0.0, "HSE06+rVV10": 0.0, "rev-vdW-DF2": 0.0, "RPBE": 0.0}, "highest_filled_and_lowest_empty_level_from_the_upper_vacuum_eV": {"r²SCAN+rVV10": [-5.13, -4.97], "HSE06+rVV10": [-5.17, -4.81]}, "about": "This is the lowest form that was found from starts near the plain cut. One whose atoms have hopped to other sites could be lower.", "largest_move_as_the_opening_relaxed_A": 0.41}, "free_atom_moment_muB": {"r²SCAN+rVV10": 5.0, "HSE06+rVV10": 5.0, "rev-vdW-DF2": 5.0, "RPBE": 5.0}, "outcome": "In r²SCAN+rVV10 the cell's moment is 1 μB at the upper landing and 5 at the top, so the barrier assumes that the spin changes freely on the way.", "energies": {"barrier_from_above_eV": {"r²SCAN+rVV10": 1.94, "HSE06+rVV10": 2.19, "rev-vdW-DF2": 1.88, "RPBE": 2.19}, "barrier_from_below_eV": {"r²SCAN+rVV10": 2.22, "HSE06+rVV10": 2.22, "rev-vdW-DF2": 2.64, "RPBE": 2.74}, "binding_energy_eV": {"r²SCAN+rVV10": 3.68, "HSE06+rVV10": 3.29, "rev-vdW-DF2": 4.27, "RPBE": 3.58}, "top_over_the_free_atom_eV": {"r²SCAN+rVV10": -1.46, "HSE06+rVV10": -1.06, "rev-vdW-DF2": -1.63, "RPBE": -0.83}, "deepest_minimum_over_the_solid_metal_eV": {"r²SCAN+rVV10": 1.23}, "top_over_the_solid_metal_eV": {"r²SCAN+rVV10": 3.45}, "deepest_minimum_over_an_adatom_on_the_perfect_sheet_eV": {"r²SCAN+rVV10": -0.37, "HSE06+rVV10": -0.32, "rev-vdW-DF2": -0.41, "RPBE": -0.35}, "top_over_an_adatom_on_the_perfect_sheet_eV": {"r²SCAN+rVV10": 1.85, "HSE06+rVV10": 1.9, "rev-vdW-DF2": 2.23, "RPBE": 2.39}}, "agreement": {"barrier_from_above": "The 4 functionals span 0.31 eV (16% of r²SCAN+rVV10's value), and agree on the sign.", "binding_energy": "The 4 functionals span 0.98 eV (27% of r²SCAN+rVV10's value), and agree on the sign.", "top_over_the_free_atom": "The 4 functionals span 0.80 eV (55% of r²SCAN+rVV10's value), and agree on the sign."}, "rates": {"about": "log₁₀ of the passages a second of an atom at the upper landing, by Arrhenius's law with an assumed, and not calculated, attempt frequency of 10¹³ per second. It leaves out getting away on the far side, and the atom's leaving by easier ways.", "at_100_C": {"r²SCAN+rVV10": -13.2, "HSE06+rVV10": -16.6, "rev-vdW-DF2": -12.4, "RPBE": -16.6, "spread_in_decades": 4.2}, "at_400_C": {"r²SCAN+rVV10": -1.5, "HSE06+rVV10": -3.4, "rev-vdW-DF2": -1.1, "RPBE": -3.4, "spread_in_decades": 2.3}}, "landing_from_above": {"height_A": 2.2, "nearest_neighbours_A": {"S": [2.37, 2.38], "Hf": [3.01, 3.01, 3.43]}, "guest_hirshfeld_moment_muB": 2.66, "guest_bader_charge_e": 0.68, "largest_move_of_a_sheet_atom_A": 0.34, "cell_moment_muB": {"r²SCAN+rVV10": 1.0, "HSE06+rVV10": 1.0, "rev-vdW-DF2": 1.0, "RPBE": 1.0}, "about_the_moments": "On the finer k-mesh r²SCAN+rVV10 gives the cell 2.11 μB, so these moments, and the splitting of any levels, come partly from the coarser one.", "highest_filled_and_lowest_empty_level_from_the_upper_vacuum_eV": {"r²SCAN+rVV10": [-4.76, -4.61], "HSE06+rVV10": [-4.77, -4.45]}}, "landing_from_below": {"height_A": -1.88, "nearest_neighbours_A": {"S": [2.25, 2.26, 2.26], "Hf": [2.85, 2.85, 2.85]}, "guest_hirshfeld_moment_muB": 0.83, "guest_bader_charge_e": 0.77, "largest_move_of_a_sheet_atom_A": 0.25, "cell_moment_muB": {"r²SCAN+rVV10": 1.0, "HSE06+rVV10": 1.0, "rev-vdW-DF2": 1.0, "RPBE": 1.0}, "about_the_moments": "On the finer k-mesh r²SCAN+rVV10 gives the cell 0.56 μB, so these moments, and the splitting of any levels, come partly from the coarser one.", "highest_filled_and_lowest_empty_level_from_the_upper_vacuum_eV": {"r²SCAN+rVV10": [-5.27, -5.07], "HSE06+rVV10": [-5.33, -4.91]}}, "top_of_the_path": {"height_A": -0.02, "nearest_neighbours_A": {"S": [2.41, 2.45, 2.45], "Hf": [2.58, 2.59, 2.59]}, "guest_hirshfeld_moment_muB": 3.25, "guest_bader_charge_e": 0.53, "largest_move_of_a_sheet_atom_A": 0.39, "cell_moment_muB": {"r²SCAN+rVV10": 5.0, "HSE06+rVV10": 5.0, "rev-vdW-DF2": 5.0, "RPBE": 5.0}, "about_the_moments": "On the finer k-mesh r²SCAN+rVV10 gives the cell 5.44 μB, so these moments, and the splitting of any levels, come partly from the coarser one.", "highest_filled_and_lowest_empty_level_from_the_upper_vacuum_eV": {"r²SCAN+rVV10": [-5.25, -5.03], "HSE06+rVV10": [-5.28, -4.87]}, "energy_of_bending_the_sheet_alone_eV": 0.96}, "path": {"about": "From above to below, in r²SCAN+rVV10, without the finer mesh. Energies count from the landing from above, and the images' include the smearing's entropy.", "steps": [{"minimum_eV": 0.0, "height_A": 2.2, "nearest_neighbours_A": {"S": [2.37, 2.38], "Hf": [3.01, 3.01, 3.43]}}, {"hop": "not climbed, as it looked far lower than the highest"}, {"minimum_eV": 0.22, "height_A": 1.27, "nearest_neighbours_A": {"S": [2.38, 2.38, 2.5], "Hf": [2.8, 2.8, 2.99]}}, {"hop": "climbed", "top_eV": 2.07, "images_height_A": [1.27, 2.11, 2.12, 2.0, 1.71, 0.89, -0.02, -1.38, -1.88], "images_eV": [0.22, 0.01, 0.24, 0.12, 0.81, 1.79, 2.07, 0.45, -0.32], "images_cell_moment_muB": [3.0, 3.0, 3.0, 3.0, 5.0, 5.0, 5.0, 1.0, 1.0], "its_dips_relaxed": [{"minimum_eV": 0.0, "height_A": 2.2, "nearest_neighbours_A": {"S": [2.37, 2.37], "Hf": [3.01, 3.01, 3.42]}}, {"minimum_eV": 0.0, "height_A": 2.2, "nearest_neighbours_A": {"S": [2.37, 2.37], "Hf": [3.01, 3.01, 3.42]}}]}, {"minimum_eV": -0.32, "height_A": -1.88, "nearest_neighbours_A": {"S": [2.25, 2.26, 2.26], "Hf": [2.85, 2.85, 2.85]}}], "crosses_this_far_from_the_axis_A": 0.0, "higher_paths_tops_eV": [2.38, 2.91]}, "structures": {"about": "Cartesian positions in Å, from r²SCAN+rVV10, of the guest and of 24 of the sheet's atoms about its way.", "cell": [[14.533, 0.0, 0.0], [-7.267, 12.586, 0.0], [0.0, 0.0, 17.0]], "empty": ["Hf -2.09 1.21 -0.27", "S -1.76 -1.01 -1.39", "S -1.82 3.06 1.38", "S -3.79 2.19 -1.58", "Hf 0.00 -2.41 -0.27", "S 1.74 -3.10 1.38", "S 0.00 -4.37 -1.58", "Hf 2.09 1.21 -0.27", "S 3.56 0.04 1.38", "S 1.76 -1.01 -1.39", "Hf 0.00 4.20 0.01", "S 1.82 3.06 1.38", "S 0.00 2.03 -1.39", "S -1.83 5.25 -1.41", "Hf 3.64 -2.10 0.01", "S 3.63 -4.21 -1.41", "S 5.46 -1.04 -1.41", "S 3.79 2.19 -1.58", "S 1.83 5.25 -1.41", "S -3.56 0.04 1.38", "S -5.46 -1.04 -1.41", "Hf -3.64 -2.10 0.01", "S -1.74 -3.10 1.38", "S -3.63 -4.21 -1.41"], "landing_from_above": ["V 0.00 1.54 1.98", "Hf -1.84 1.08 -0.36", "S -1.79 -1.09 -1.53", "S -1.74 3.04 1.39", "S -3.74 2.18 -1.49", "Hf 0.00 -2.28 -0.19", "S 1.75 -3.06 1.43", "S 0.00 -4.32 -1.43", "Hf 1.84 1.08 -0.36", "S 3.44 0.04 1.35", "S 1.79 -1.09 -1.53", "Hf 0.00 4.23 -0.14", "S 1.74 3.04 1.40", "S 0.00 2.18 -1.69", "S -1.87 5.28 -1.45", "Hf 3.65 -2.10 0.00", "S 3.60 -4.22 -1.38", "S 5.45 -1.02 -1.40", "S 3.74 2.18 -1.49", "S 1.87 5.28 -1.45", "S -3.44 0.04 1.35", "S -5.45 -1.02 -1.41", "Hf -3.65 -2.10 0.00", "S -1.75 -3.06 1.43", "S -3.60 -4.22 -1.38"], "landing_from_below": ["V 0.00 0.00 -1.98", "Hf -1.92 1.11 -0.20", "S -1.92 -1.11 -1.56", "S -1.80 3.06 1.41", "S -3.68 2.13 -1.52", "Hf 0.00 -2.22 -0.20", "S 1.75 -3.09 1.41", "S 0.00 -4.25 -1.52", "Hf 1.92 1.11 -0.19", "S 3.55 0.03 1.41", "S 1.92 -1.11 -1.56", "Hf 0.00 4.20 0.03", "S 1.80 3.06 1.41", "S 0.00 2.22 -1.56", "S -1.83 5.26 -1.41", "Hf 3.64 -2.10 0.03", "S 3.64 -4.21 -1.41", "S 5.47 -1.05 -1.41", "S 3.68 2.13 -1.52", "S 1.83 5.26 -1.41", "S -3.55 0.03 1.41", "S -5.47 -1.05 -1.41", "Hf -3.64 -2.10 0.03", "S -1.75 -3.09 1.41", "S -3.64 -4.22 -1.41"], "top_of_the_path": ["V -0.03 0.02 -0.01", "Hf -2.23 1.29 -0.42", "S -1.74 -1.07 -1.38", "S -1.90 3.08 1.29", "S -3.94 2.28 -1.74", "Hf 0.04 -2.57 0.09", "S 1.87 -3.25 1.55", "S 0.01 -4.34 -1.52", "Hf 2.25 1.25 0.09", "S 3.75 0.01 1.55", "S 1.78 -1.03 -1.21", "Hf -0.02 4.19 -0.01", "S 1.83 3.22 1.48", "S 0.06 2.05 -1.38", "S -1.81 5.27 -1.46", "Hf 3.66 -2.11 0.10", "S 3.63 -4.17 -1.38", "S 5.43 -1.06 -1.38", "S 3.76 2.17 -1.52", "S 1.82 5.24 -1.43", "S -3.62 0.10 1.29", "S -5.47 -1.07 -1.46", "Hf -3.64 -2.08 -0.01", "S -1.87 -3.20 1.48", "S -3.63 -4.20 -1.43"]}, "run_times": ["relaxation with r²SCAN+rVV10 in our DFT code (3 atoms): 8 s on 8 vCPUs (AMD EPYC).", "starting structures, relaxed by the learned potential PET-MAD-S 1.6 (47 atoms): 39 s on 4 vCPUs (AMD EPYC).", "r²SCAN+rVV10 relaxations in our DFT code, with searches for lower electronic states, 28 runs (47 to 48 atoms): 51 to 858 s each on 16 vCPUs (AMD EPYC, Intel Xeon).", "a search for resting places and paths, by the learned potential PET-MAD-S 1.6 (48 atoms): 691 s on 8 vCPUs (AMD EPYC).", "r²SCAN+rVV10 climbing elastic band in our DFT code, with a search for lower electronic states at its top, 3 runs (48 atoms): 1,156 to 3,634 s each on 16 vCPUs (AMD EPYC, Intel Xeon).", "single points in our DFT code, with searches for lower electronic states, by r²SCAN+rVV10, rev-vdW-DF2, RPBE, 5 runs (1 to 48 atoms): 229 to 586 s each on 16 vCPUs (AMD EPYC, Intel Xeon).", "HSE06+rVV10 single point in our DFT code, started from r²SCAN+rVV10's, with searches for lower electronic states, 3 runs (48 atoms): 29 to 47 s each on one H100.", "single points in our DFT code, with searches for lower electronic states, by r²SCAN+rVV10 (47 atoms): 81 s on 16 vCPUs (AMD EPYC).", "HSE06+rVV10 single point in our DFT code, started from r²SCAN+rVV10's, with searches for lower electronic states, 2 runs (1 to 47 atoms): 19 to 39 s each on one H200.", "r²SCAN+rVV10 relaxation of the solid metal in our DFT code (1 atoms): 21 s on 8 vCPUs (AMD EPYC)."]}